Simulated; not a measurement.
{"formula": "Ca2Fe2Si2N", "space_group": "C2/m", "property": "magnetic ground state among collinear orders", "method": {"name": "r²SCAN", "program": "dft", "known_error": "On metals of V to Ni other than oxides and halides in our tests, it told rightly whether a magnet has a net moment or is an antiferromagnet in 82 of 96, made strong magnets' net moments 14% too large on average, and gave moments to 13 of 22 that have no magnetic order. Its competing phases and elements may have used any of our builds. Put on one zero, their energies agreed within 0.13 meV per atom in nine of ten, but about one magnetic run in fifty ended in another state."}, "notes": ["The moments are spins alone, and a site's is that within a sphere whose radius is about 0.4 of its atom's shortest bond.", "Plain r²SCAN's moments in the antiferromagnetic metals that we tested were about right where the measured ones are large, but 1 to 2 μB too high where those are about 2 μB or less. Plain r²SCAN also gives moments, small or large, to many metals that have no magnetic order."], "caution": "Some of these results are doubtful; see the notes after them.", "values": {"magnetic_order": "antiferromagnetic", "kind_of_order_is_decided_in_this_method": true, "net_moment_μB_per_formula_unit": 0.0, "site_moments_μB": {"Fe": [2.05, -2.05]}, "list_of_orders": [{"order": "the ground state's order (spins opposed in half of the Fe–Fe pairs at 2.91 Å, all at 3.61 Å and none at 5.20 Å)", "energy_meV_per_magnetic_atom": -286}, {"order": "spins opposed in half of the Fe–Fe pairs at 2.91 Å, all at 3.61 Å and all at 5.20 Å", "energy_meV_per_magnetic_atom": -281}, {"order": "spins opposed in all of the Fe–Fe pairs at 2.91 Å, all at 3.61 Å and all at 5.20 Å", "energy_meV_per_magnetic_atom": -242}, {"order": "spins opposed in all of the Fe–Fe pairs at 2.91 Å, all at 3.61 Å and none at 5.20 Å", "energy_meV_per_magnetic_atom": -233}, {"order": "parallel spins", "energy_meV_per_magnetic_atom": 0}]}, "structure": {"cell": {"a": 10.853, "b": 3.913, "c": 6.983, "beta": 130.63}, "sites": [["Ca", "4i", 0.4363, 0, 0.7131], ["Fe", "4i", 0.1974, 0, 0.0879], ["Si", "4i", 0.1496, 0, 0.7042], ["N", "2a", 0, 0, 0]], "relaxed_in": "r²SCAN", "starting_structure": "a calculated one, made by putting other elements into a structure from the Materials Project or the Crystallography Open Database and relaxing it with the learned potential PET-OMat"}, "ground_state": {"method": "r²SCAN", "program": "dft", "energy_above_hull_meV_per_atom": 106}, "notes_on_the_results": {"notes": ["By their coarse meshes of k-points, the list's energies can be several meV off.", "Spins are opposed in half of the Fe–Fe pairs at 2.91 Å and in all at 3.61 Å. The spins form (110) layers 1.4 to 2.1 Å apart, two up and two down. The pairs that N bridges at over 140° are Fe–N–Fe at 3.61 Å (180°), all opposed.", "This is the lowest state found from 29 collinear starts. The list's distances and energies, per Fe, are from rougher runs with fewer k-points, on one structure close to the final one. With the two compared states relaxed and with the full k-points, this state lies 171 meV per Fe below parallel spins. The list leaves out further states, from −228 up.", "Parallel spins gain 23 meV per Fe over the state without moments, to which they first led, when they are relaxed from the opposed order's symmetrised structure and larger moments. That shifts atoms by up to 0.26 Å, and the gain includes any tilts or other moves that come with it. The comparison of the orders is with that state.", "In its magnetic order, a distortion strains the crystal by up to 0.3% and shifts atoms by up to 0.01 Å, which is averaged out in the structure that is given."]}}